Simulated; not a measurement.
{"formula": "Na2GeS3", "space_group": "P2_1/c", "property": "Seebeck coefficient against doping and temperature", "of": {"carriers": "electrons"}, "method": {"name": "Boltzmann equation at a constant relaxation time, on HSE06's bands with spin–orbit coupling, as our own script fitted them to its levels and r²SCAN's", "program": "The DFT code and BoltzTraP2 26.3.1", "known_error": "In our only tests with gaps over 1 eV in r²SCAN, on three oxides and TiCoSb, whose gaps reach 2.2 eV, it fell short of all 14 measured coefficients, typically by a third. Our checks add no k-points between the lines that a note describes, so a value can occasionally be off by several times what they show, above all where many bands cross near an edge, as in a supercell."}, "notes": ["Each mass is that of one parabolic band with as many electrons and the same conductivity or Seebeck coefficient.", "The values without an axis are for grains of all orientations side by side. In so low a symmetry the axes are the conductivity's principal ones, which are found anew at each doping and temperature.", "While one sign of carrier conducts, the coefficient depends on how the relaxation time changes with energy, and not on its length. The second set of values has scattering in proportion to the density of states, which in doped crystals missed measurements by more, nearly always falling short, and sometimes had the wrong sign.", "Doping only moves the Fermi level in the static crystal's bands, which is crude at 10²¹ per cm³. Phonon drag and polarons are left out, and whether the crystal can be so doped or so heated isn't calculated.", "The remaining notes are on the crystal's structure and ground state.", "The gap in r²SCAN is typically 20 to 30% too narrow, by our tests."], "caution": "The crystal's structure or ground state is in some doubt; see the notes after the results.", "values": {"net_doping_per_cm3": [1e+18, 1e+19, 1e+20, 1e+21], "seebeck_coefficient_microvolt_per_K": {"300 K": [-380, -194, -85, -58], "600 K": [-527, -335, -183, -87], "900 K": [-638, -441, -259, -112]}, "seebeck_coefficient_with_scattering_by_density_of_states_microvolt_per_K": {"300 K": [-326, -142, -9, 73], "600 K": [-434, -240, -70, 70], "900 K": [-526, -329, -140, 26]}, "seebeck_coefficient_by_axis_microvolt_per_K": {"best conducting": {"300 K": [-382, -196, -84, null], "600 K": [-527, -334, -180, null], "900 K": [-634, -437, -268, null]}, "second": {"300 K": [-380, -194, -91, -58], "600 K": [-534, -343, -194, -82], "900 K": [-647, -451, -254, -105]}, "third": {"300 K": [-378, -191, -78, -52], "600 K": [-518, -326, -173, -83], "900 K": [-630, -434, -252, -112]}}, "conductivity_over_relaxation_time_1e18_per_ohm_m_s": {"300 K": [0.064, 0.62, 4.8, 19], "600 K": [0.042, 0.4, 3.1, 15], "900 K": [0.022, 0.22, 1.9, 11]}, "conductivity_over_relaxation_time_by_axis_1e18_per_ohm_m_s": {"best conducting": {"300 K": [0.07, 0.68, 5.4, 22], "600 K": [0.046, 0.44, 3.5, null], "900 K": [0.024, 0.24, 2.1, null]}, "second": {"300 K": [0.065, 0.63, 4.9, 20], "600 K": [0.043, 0.42, 3.3, 16], "900 K": [0.024, 0.23, 2.1, 12]}, "third": {"300 K": [0.057, 0.55, 4.0, 14], "600 K": [0.036, 0.34, 2.6, 11], "900 K": [0.018, 0.18, 1.6, 8.6]}}, "fermi_level_above_the_conduction_band_bottom_eV": {"300 K": [-0.05, 0.02, 0.15, 0.28], "600 K": [-0.18, -0.05, 0.08, 0.25], "900 K": [-0.37, -0.19, 0.0, 0.2]}, "conductivity_mass_in_electron_masses": {"300 K": [0.44, 0.45, 0.59, 1.5], "600 K": [0.68, 0.7, 0.9, 1.9], "900 K": [1.3, 1.3, 1.5, 2.5]}, "seebeck_mass_in_electron_masses": {"300 K": [0.41, 0.42, 0.64, 2.0], "600 K": [0.65, 0.67, 0.89, 1.5], "900 K": [1.0, 1.0, 1.1, 1.4]}, "highest_power_factor_over_relaxation_time_1e10_W_per_m_K2_s": {"300 K": 8.0, "600 K": 14, "900 K": 17}, "doping_at_that_power_factor_per_cm3": {"300 K": 6e+20, "600 K": 4e+20, "900 K": 4e+20}, "seebeck_coefficient_at_that_power_factor_microvolt_per_K": {"300 K": -76, "600 K": -125, "900 K": -164}, "with_a_coefficient_of_at_least_100_microvolt_per_K": {"highest_power_factor_over_relaxation_time_1e10_W_per_m_K2_s": {"300 K": 2.8}, "doping_at_that_power_factor_per_cm3": {"300 K": 5e+19}, "seebeck_coefficient_at_that_power_factor_microvolt_per_K": {"300 K": -100}}, "gap_of_these_bands_eV": 3.65}, "structure": {"cell": {"a": 6.878, "b": 15.345, "c": 5.821, "beta": 113.61}, "sites": [["Na", "4e", 0.0499, 0.1671, 0.0155], ["Na", "4e", 0.2804, 0.5312, 0.1645], ["Ge", "4e", 0.4503, 0.1708, 0.6468], ["S", "4e", 0.115, 0.1435, 0.5485], ["S", "4e", 0.326, 0.5671, 0.6717], ["S", "4e", 0.4805, 0.6925, 0.1996]], "relaxed_in": "r²SCAN", "starting_structure": "a calculated one from the Materials Project"}, "ground_state": {"method": "r²SCAN", "program": "dft", "energy_above_hull_meV_per_atom": 0, "magnetic_order": "none"}, "notes_on_the_results": {"notes": ["The bands are r²SCAN's, corrected by a fit to HSE06's own levels at 36 k-points. Near the edges the fit misses a point that is left out of it by about 3 meV, on average.", "The bands have a gap of 3.65 eV, against a gap of 3.05 eV in r²SCAN with spin–orbit coupling.", "The sums count the calculated bands' states within 1.2 eV of the band edges, with BoltzTraP2's limit on the Fermi function's argument (fd._FD_XMAX) set to 60. For the second set, our script finds the mean squared velocity at each energy in bins of 0.005 meV, on up to eight randomly shifted k-meshes.", "BoltzTraP2 interpolated the bands from 504 k-points that symmetry leaves distinct, and misses further points near the edges by about 3 meV. The crystal's lattice planes lie up to 15.3 Å apart, so each k-point near a band edge was put on a line of 16 across the zone, at right angles to those planes. As a check, the sums were repeated with lines of half as many, and with a Fourier series that is smoother from one line to the next, each time with other random shifts. That changes the given tables of Seebeck coefficients and conductivities by 5% or less, with a coefficient's size taken as at least 86 μV/K and at most 500. Any that it changes by over 5%, or doesn't give, is null, as is an axis's coefficient wherever its conductivity is. So is any mass or power factor that rests on one, or itself changes by over 10%, or whose best doping isn't settled.", "The highest power factor is sought among the dopings of 10¹⁷ to 10²¹ per cm³ that give the coefficient the carriers' own sign, and leave the Fermi level within 0.5 eV of the gap. At 300 K its coefficient is under 100 μV/K in size, so the carriers' own conduction of heat would leave a poor thermoelectric.", "The remaining notes are on the crystal's structure and ground state.", "Learned potentials relaxed some other structures of this formula and put them higher, and DFT didn't calculate them, so one may still be lower."]}, "run_times": {"this_property": ["r²SCAN+SOC single point with band energies, 6 runs (24 atoms, 20 k-points): from 17 s (bands at 6 k-points) to 83 s (bands at 77 k-points) on 16 vCPUs (Intel Xeon), summing to 5.3 min.", "Gaussian-process model of a hybrid's correction to the bands, 3 runs: 1 to 2 s each on 4 vCPUs (AMD EPYC), summing to 5 s.", "HSE06+SOC single point with band energies, 5 runs (24 atoms, 10 k-points, bands at 6 k-points, light settings): 57 s to 2.2 min each on 32 vCPUs, summing to 8.8 min.", "r²SCAN+SOC single point with band energies, 6 runs (24 atoms, 20 k-points): from 74 s (bands at 65 k-points) to 3.1 min (bands at 64 k-points) on 16 vCPUs (Intel Xeon), summing to 14 min.", "BoltzTraP2, band interpolation and Boltzmann transport, 3 runs (24 atoms, 20 bands): from 14 s (269 irreducible k-points) to 27 s (504 irreducible k-points) on 4 vCPUs (AMD EPYC), summing to 67 s.", "Together these used 10 vCPU-hours."]}}